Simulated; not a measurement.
{"formula": "CaP4O11", "space_group": "P2_1/c", "property": "lattice thermal conductivity", "of": {"temperature_K": 300}, "method": {"name": "the phonons' Boltzmann equation with three-phonon, four-phonon and isotope scattering, and wave-like tunnelling between branches, on forces from r²SCAN", "program": "The DFT code, phono3py 4.13 and FourPhonon 1.3, with our own scripts for the force constants", "known_error": "In our tests near 300 K, some in PBEsol, crystals that were too anharmonic for this method or had imaginary modes came out at 0.3 to 4 times the measured value."}, "notes": ["The crystal is taken as perfectly ordered, and any mixing of its elements on one kind of site, as in a solid solution, would usually lower the conductivity, and greatly if their masses differ widely.", "An element's sites are numbered in the order in which the structure lists them.", "Wavevectors q are in the reciprocal axes of the conventional cell.", "The remaining notes are on the crystal's structure and ground state.", "The gap in r²SCAN is typically 20 to 30% too narrow, by our tests."], "caution": "Some of these results are doubtful; see the notes after them.", "values": {"conductivity_W_per_m_K": null}, "structure": {"cell": {"a": 8.617, "b": 12.723, "c": 12.157, "beta": 133.01}, "sites": [["Ca", "4e", 0.0057, 0.0282, 0.2358], ["P", "4e", 0.0019, 0.7128, 0.9073], ["P", "4e", 0.3471, 0.1565, 0.604], ["P", "4e", 0.3478, 0.667, 0.2289], ["P", "4e", 0.3581, 0.504, 0.6699], ["O", "4e", 0.0027, 0.6049, 0.864], ["O", "4e", 0.0277, 0.1939, 0.1759], ["O", "4e", 0.1692, 0.2217, 0.575], ["O", "4e", 0.2195, 0.7338, 0.082], ["O", "4e", 0.2244, 0.6093, 0.2505], ["O", "4e", 0.23, 0.5295, 0.7058], ["O", "4e", 0.2706, 0.0127, 0.0166], ["O", "4e", 0.2839, 0.0933, 0.4792], ["O", "4e", 0.4574, 0.0945, 0.7532], ["O", "4e", 0.4979, 0.5987, 0.2276], ["O", "4e", 0.4921, 0.7464, 0.8552]], "relaxed_in": "r²SCAN", "starting_structure": "a calculated one from the Materials Project"}, "ground_state": {"method": "r²SCAN", "program": "dft", "energy_above_hull_meV_per_atom": 0, "magnetic_order": "none"}, "notes_on_the_results": {"notes": ["The conductivity isn't settled, since the calculation gives its phonons a mean width of 9.0% of their frequencies, which is too wide for the method, whose limit is 8%. That width may be the method's error, since the crystal has stiff bonds, with phonons up to 1396 cm⁻¹, and where such bonds swing, as in a molecular ion, this method can overstate four-phonon scattering. Without four-phonon scattering, whose calculated rates are unsure once they are so high, the mean width would be 3.1%. The fitted force constants give no imaginary phonon.", "The solution itself came to 0.93 W/(m K), as a mean over directions. That and the figures below may be far off, and count as no values. In our tests, crystals that were too anharmonic mostly came out at 0.4 to 0.9 times their measured conductivities, but CuI at 4 times. The force constants were fitted to the forces in 70 randomly displaced supercells, with Born charges found by perturbation theory with r²SCAN.", "By direction, the solution came to 0.81 W/(m K) along a, 1.07 along b and 0.71 along c, and its principal values are 0.70, 1.00 and 1.07. The lowest lies 10° from c. These values by direction aren't settled, since the mesh of phonons is too coarse for them.", "The heat capacity is 1.70 MJ/(m³ K). In displacements as large as classical thermal motion's, the cubic forces are 13% of the harmonic ones. The strongest bonds set that figure, which says little of a loosely held atom. Over all the modes, most of which carry little heat, the phonons' widths are on average 9.0% of their frequencies, and would be 3.1% without four-phonon scattering. Four-phonon collisions make 31% of the scattering of those that carry the heat.", "Half of the heat is carried by phonons below 82 cm⁻¹, and nine tenths below 510, in a spectrum that reaches 1396 and whose widest gap runs from 1188 to 1310. Half is carried by free paths of over 1.2 nm, in modes that hold 2.4% of the heat capacity. Half is carried by phonons that are faster than 1.7 km/s, and half by those that live longer than 0.85 ps. These medians follow whichever modes still carry the heat, so more scattering can raise them.", "By frequency, in steps of 100 cm⁻¹ from zero, the shares of the heat are 53, 12, 10, 7, 8, 5, 1 and 2%, with 3% above 800. By branch, counted from the lowest at each wavevector, the first 6 carry 20, 21, 1, 2, 1 and 1%, and the other 186 together 55%.", "These are the 8 modes with the largest shares of the heat on this mesh of 75 wavevectors, each with its number of equivalent wavevectors, its frequency, speed and lifetime, and their joint share: branch 2 at q = (0, 1/3, 0), ×2, 29 cm⁻¹, 3.1 km/s, 13 ps, 9.5%; branch 1 at q = (0, 0, 1/5), ×2, 19 cm⁻¹, 2.6 km/s, 22 ps, 8.1%; branch 2 at q = (0, 1/3, 1/5), ×4, 36 cm⁻¹, 2.5 km/s, 6.3 ps, 4.3%; branch 1 at q = (1/5, 0, −1/5), ×2, 22 cm⁻¹, 3.2 km/s, 7.2 ps, 4.1%; branch 1 at q = (0, 1/3, 0), ×2, 29 cm⁻¹, 3.0 km/s, 5.7 ps, 3.7%; branch 2 at q = (1/5, 0, −1/5), ×2, 26 cm⁻¹, 2.8 km/s, 6.0 ps, 2.8%; branch 1 at q = (0, 1/3, 1/5), ×4, 33 cm⁻¹, 2.3 km/s, 3.3 ps, 1.9%; branch 2 at q = (1/5, 0, 0), ×2, 35 cm⁻¹, 2.8 km/s, 3.6 ps, 1.5%. The modes nearest Γ also stand for the longer waves that the mesh misses, so their shares, and those of the lowest frequencies, depend on the mesh. The four-phonon rates are sampled at random, so the lifetime and share of a mode that is scattered mostly that way can be far off.", "It would be 35% higher without four-phonon scattering, the same with one isotope of each element, and the same by relaxation times, which treat every collision as resisting the flow. Tunnelling between modes gives 63% of it, or 0.58 W/(m K), which is left out of the shares of the heat above. Our own correction for the longest sound waves, which phono3py's mesh samples poorly, gives 6% of the conductivity. In grains of 100 nm, whose walls scatter every phonon, it is 0.89 W/(m K), or 96% as much. That includes 0.58 W/(m K) of tunnelling, which was calculated again with the walls' scattering added to the modes' widths. Of the heat in those grains, tunnelling aside, half is carried below 122 cm⁻¹ and nine tenths below 520, and the lowest three branches carry 34%. Tunnelling isn't calculated again for the mean values without four-phonon scattering and with one isotope of each element, but is held at 0.58 W/(m K).", "By the fitted force constants, the lowest optical mode at Γ is 32 cm⁻¹, with 63% of its kinetic energy on O (16% on O2) and 28% on P; and the lowest mode of the waves that double the cell, at q = (1/2, 0, 0), is 31 cm⁻¹, with 80% of its kinetic energy on O (25% on O2 and 16% on O8) and 18% on P. Under 40 cm⁻¹ the fit can be off by tens of cm⁻¹, and can hide a weak instability. A mode can be low because its atoms are heavy, so these shares needn't show which atom is held most loosely.", "At 300 K its phonons are strongly damped. Heat then also shifts their frequencies, which is left out, and can change the value by a third or more. The widths and the four-phonon share may be too high, and the conductivity too low, since the crystal has stiff bonds, with phonons up to 1396 cm⁻¹, and where such bonds swing, as in a molecular ion, this method can overstate four-phonon scattering.", "A separate calculation of its harmonic spectrum, by frozen waves, found no imaginary mode at its own wavevectors."]}, "run_times": {"this_property": ["Drawing of randomly displaced supercells: 10 s on 4 vCPUs (AMD EPYC).", "r²SCAN single point, 74 runs: from 11 s (192 atoms, 1 k-point) to 3.6 min (320 atoms, 4 k-points) on 16 vCPUs, summing to 70 min.", "r²SCAN DFPT permittivity and Born charges with their ground state (64 atoms, 12 k-points, further k-points of its own for the field's response): 72 s on 16 vCPUs (Intel Xeon).", "phono3py and FourPhonon, phonon Boltzmann transport with three-phonon scattering and randomly sampled four-phonon processes, after a fit of force constants to given forces (64 atoms, 75 three-phonon q-points): 54 min on 32 vCPUs (AMD EPYC).", "Together these used 48 vCPU-hours."]}}